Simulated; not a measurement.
{"fragment": "I", "formula": "I", "covered_by": "I*, 6 in the cell, or 5.2 a nm²", "face": "NiSi(111)", "about": "Part of a network of reactions for the thermal atomic layer deposition of NiSi on itself. The slab was cut from the crystal at rev-vdW-DF2's lattice (a = 5.156, b = 3.364, c = 5.600 Å), and is 8.2 Å thick, with its lowest 57% of atoms held and Ni and Si outermost. In rev-vdW-DF2 it had the lowest surface energy, by only 1 to 3%, of 39 endings of 9 low-index faces that aren't polar, each in its smallest cell, at chemical potentials midway between those of the film's equilibria with its two neighbouring solids. In rev-vdW-DF2's tests of this slab with Cl, CO and an adatom, a finer k-mesh than the energies' moved an energy of adsorption by up to 0.01 eV (0.8%), a wider cell (where the site was the same) by 0.009 eV (0.7%), and more held layers by 0.03 eV (2.3%), where the percentages are of those energies' mean size.", "method": "Plane-wave PAW DFT in our DFT code. rev-vdW-DF2 made the structures and vibrations, from starts that learned potentials proposed, and r²SCAN+rVV10, optB88-vdW and RPBE are single points on those structures. optB88-vdW is close kin to rev-vdW-DF2, so their agreement shows little. RPBE has no dispersion, so it binds large fragments too weakly, to the slab and to each other. A star marks what is adsorbed. Energies are electronic, with no zero-point energy unless they say so. PET-MAD ran with D3 dispersion. The slab is Ni42Si48, with its lowest 51 atoms held, in a cell of 1.16 nm² by 25 Å, with a dipole correction. Its k-mesh is 2×2 shifted for structures and 3×3 shifted for energies, which are extrapolated from a Gaussian smearing of 0.2 eV. Each energy had a search for lower electronic states. rev-vdW-DF2's also tested for a magnet, and the other methods have spin only where it found one. In a bond or a structure the slab's atoms are marked (s) and the layer's (l), and z is from the slab's highest atom under the layer alone. Atoms count as bonded within 1.22 times the sum of their covalent radii plus 0.1 Å, and hollows of different stacking aren't told apart. Wavenumbers are with the slab held still, so by the reduced mass the stretch of a bond to one of its atoms is too low, by up to about half where that atom is much the lighter. The layer is held still too, so the stretch of a heavy atom's bond to one of its light atoms can be several times too low. The layer's copies are spectators, and whatever the equation names is added to them. Every structure has that same count, which stay whole on the slab but are arranged anew, and its energy is taken against the layer alone, as its own search arranged it, which needn't be the lowest way. What is added can squeeze the spectators into the rest of a small cell, which can cost more than on a wide face at this coverage. Only a metal atom that is added, bare or in a complex, may bond to spectators, and not if one of its ligands is their like. Any other bond to one counts as another species, and so as another step. Whether such a layer would form, or last at a process's temperature, isn't tested here.", "the_layer_alone_in_rev-vdW-DF2": {"copies_by_their_bonds": {"I to 1 Si": 4, "I to 1 Ni and 1 Si": 2}}, "known_errors": ["Against 9 binding energies of H, O and small molecules on Ru, Rh and Ir, derived from measurements, the mean absolute error was 0.33 eV (29% of the mean size) in rev-vdW-DF2, 0.49 (43%) in r²SCAN+rVV10, 0.33 (29%) in optB88-vdW and 0.29 (25%) in RPBE. In rev-vdW-DF2, all of them were too strong. RPBE's error is mostly that of NH₃ and two alkanes, which it binds too weakly or not at all. In rev-vdW-DF2, 7 differences between them of over 0.2 eV (0.61 on average) were 25% off, and 100% had the right sign. So rev-vdW-DF2 missed our pass mark (0.2 eV and 25%, with differences under 50% off and 85% right in sign). Trends between faces are barely tested. No measured case had a halogen, a precursor or a large ligand, or was on Mo or a compound.", "That check is of clean faces. Among spectators only two values were checked, water's binding among O on Ru and CO's barrier to burning among O on Rh (with 0.44 of a layer, against the measured 0.5), and the mean absolute error was 0.18 eV (20% of the mean size) in rev-vdW-DF2, 0.33 (37%) in r²SCAN+rVV10, 0.18 (21%) in optB88-vdW and 0.27 (30%) in RPBE. These are too few for a pass.", "A lower arrangement may exist. A fragment that is no step's reactant has seldom had such a start.", "Of 161 random states and tops on covered faces, a search twice as long from another seed found one lower by over 0.1 eV for 29 (18%), by 1.12 eV at most, and only a higher one for 25. It found one for 1 of the 2 that had none.", "In 14 random cases with no spin in the narrower cells, VASP's r²SCAN+rVV10 gave the saddles' heights over their two ends within 0.008 eV of this program's on average (1.0% of their mean size), and 0.04 eV at worst."], "search": "The learned potential PET-MAD relaxed 62 starts, and then 32 changes to the lowest. Some were set aside, as it bonded to a spectator (6 starts). Another learned potential relaxed the lowest again. DFT relaxed 5 of the proposed structures.", "reaction": "I(g) → I*", "its_energy_eV": {"covered": {"rev-vdW-DF2": -1.85, "r²SCAN+rVV10": -1.86, "optB88-vdW": -1.77, "RPBE": -0.97, "range": "0.89 eV, 55% of their mean size (0.09 eV without RPBE)", "signs": "agree"}, "clean": {"rev-vdW-DF2": -2.8, "r²SCAN+rVV10": -2.91, "optB88-vdW": -2.8, "RPBE": -2.33}}, "rise_from_the_clean_face_eV": {"rev-vdW-DF2": 0.95, "r²SCAN+rVV10": 1.05, "optB88-vdW": 1.03, "RPBE": 1.36, "range": "0.41 eV, 37% of their mean size (0.10 eV without RPBE)", "signs": "agree"}, "in_rev-vdW-DF2": {"bonded": "I to 1 Si", "bonded_on_the_clean_face": "I to 1 Si", "bonds_to_the_slab_Å": {"I1–Si(s)": [2.52]}, "bader_charge_e": -0.43, "work_function_eV": {"the_layer_alone": 4.92, "with_it": 4.83}, "to_the_nearest_spectators_Å": ["I1–I(l) 3.82", "I1–I(l) 3.89", "I1–I(l) 4.09"], "structure_Å": "I1 0.00 0.00 2.36; Si(s) 0.81 -0.24 -0.02; I(l) 1.90 3.31 2.13; I(l) -1.69 -3.50 2.23; I(l) 2.49 -3.23 2.01"}, "run_times": ["a search for a fragment's layers with the learned potential PET-MAD (102 atoms): 2,554 s on 16 vCPUs (AMD EPYC).", "anneals by molecular dynamics, and relaxations with a learned potential, and not DFT, 2 runs (96 to 97 atoms): 63 to 101 s each on one shared H100.", "relaxations with a learned potential, and not DFT, 3 runs (96 to 97 atoms): 1 s each on one shared H100.", "rev-vdW-DF2 relaxation of a slab in our DFT code, 14 runs (96 to 97 atoms): 73 to 306 s each on 16 vCPUs (AMD EPYC, Intel Xeon).", "rev-vdW-DF2 single point on a slab in our DFT code, with a search for lower electronic states, 5 runs (96 to 97 atoms): 45 to 624 s each on 16 vCPUs (AMD EPYC, Intel Xeon).", "a search for a fragment's poses with the learned potential PET-MAD (91 atoms): 94 s on 16 vCPUs (AMD EPYC).", "a search for a fragment's poses among spectators with the learned potential PET-MAD (97 atoms): 224 s on 16 vCPUs (Intel Xeon).", "r²SCAN+rVV10 single point on a slab in our DFT code, with a search for lower electronic states, 2 runs (96 to 97 atoms): 154 to 209 s each on 16 vCPUs (AMD EPYC).", "optB88-vdW single point on a slab in our DFT code, with a search for lower electronic states, 2 runs (96 to 97 atoms): 70 to 77 s each on 16 vCPUs (AMD EPYC, Intel Xeon).", "RPBE single point on a slab in our DFT code, with a search for lower electronic states, 2 runs (96 to 97 atoms): 62 to 76 s each on 16 vCPUs (AMD EPYC).", "rev-vdW-DF2 force constants of an adsorbate by finite differences in our DFT code (97 atoms): 304 s on 16 vCPUs (Intel Xeon)."]}